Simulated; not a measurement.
{"formula": "In2Se2S", "space_group": "I4_1md", "property": "point defect", "of": {"defect": "F on Se's site"}, "method": {"name": "HSE06 supercell at one k-point, with the atoms held where r²SCAN+rVV10 left them after a search in PBEsol, and corrected for its size", "program": "VASP 6.6.1, with our DFT code for the band gap and the permittivities, and pydefect 0.10.1 for the correction", "known_error": "Twenty donors' levels were 0.13 eV from measured ones on average, but the eight deeper than 0.1 eV were 0.3 off and the worst 1.2."}, "notes": ["Charges from +1 to −1 were calculated, in a supercell of 50 atoms whose images lie 12.0 Å apart. There, at one mean-value k-point, away from Γ, VASP relaxed eleven defect structures with PBEsol, and then, with r²SCAN+rVV10, the best at each charge that the defect held. A relaxation stops, often at its first step in the second functional, once it is predicted to gain under 4 meV more in the first or 8 meV in the second, and that gain is counted. One that runs out of steps may have up to 50 meV left. The size correction (after Kumagai and Oba) uses a static permittivity of 7.1 to 8.3 by axis.", "Only the nearest neighbours are listed, so longer bonds may be left out.", "The remaining notes are on the crystal's structure and ground state.", "The gap in r²SCAN+rVV10 is typically 20 to 30% too narrow, by our tests."], "caution": "Some of these results are doubtful; see the notes after them.", "values": {"host_band_gap_eV": 2.35, "stable_charges": null, "transition_levels": [{"charges": "+1/-1", "above_valence_band_eV": null, "below_conduction_band_eV": null}]}, "structure": {"cell": {"a": 7.421, "c": 11.952}, "sites": [["In", "8b", 0, 0.2388, 0], ["Se", "8b", 0, 0.24, 0.2171], ["S", "4a", 0, 0, 0.6297]], "relaxed_in": "r²SCAN+rVV10", "starting_structure": "a calculated one from the Alexandria database"}, "ground_state": {"method": "r²SCAN+rVV10", "program": "our DFT code", "energy_above_hull_meV_per_atom": 86, "magnetic_order": "none"}, "notes_on_the_results": {"notes": ["VASP then ran HSE06 on four of the defect's structures and on the perfect cell, with the atoms held. Those are the states that were stable in r²SCAN or might become so, and the hybrid hasn't tested any other charge. The valence-band top is the perfect cell's highest level, moved by r²SCAN's step from its k-point to the true top, and the gap of 2.4 eV is HSE06's by our DFT code.", "As the Fermi level rises through the gap, the defect's charge seems to go from +1 to −1. (+1/−1) isn't settled: at a charge of 0, the study in r²SCAN, with self-interaction taken out, traps its electron, and the hybrid binds it less than that study does, and by under 0.6 eV if at all, on a structure from that study. Whatever that state's energy, the charges +1 and −1 cross 1.53 eV above the valence-band top and 0.82 eV below the conduction-band bottom, so the donor level is at least that deep. The charge of −1 may not be stable at all, since the state at a charge of 0 may lie lower.", "Counting from the valence-band top, the study from r²SCAN+rVV10's energies, in the same gap, has (+1/−1) at 1.41 eV.", "At a charge of +1, it has 3 In at 2.24 to 2.38 Å, where Se had 3 In at 2.60 to 2.65 Å, and lies 0.9 Å off the site. At a charge of −1, it has 2 In at 2.10 to 2.27 Å, where Se had 3 In at 2.60 to 2.65 Å (of which 1 In is now 3.30 Å away), and lies 1.3 Å off the site, and one In atom has moved 0.8 Å off its site.", "These further numbers aren't settled. A state at a charge of 0 isn't counted, since a carrier is bound less than in r²SCAN with its self-interaction taken out. If it is counted, then by HSE06's own states, at +1, 0 and −1, the metastable (+1/0) lies 0.50 eV below the conduction-band bottom."]}, "run_times": {"this_property": ["Our DFT code, r²SCAN single point, 2 runs (10 atoms): 5 s (3×3×3 k-mesh) and 13 s (5×5×5 k-mesh) on 4 vCPUs (Intel Xeon).", "Our DFT code, r²SCAN single point with band energies, 4 runs (10 atoms): from 9 s (3×3×3 k-mesh, bands at 8 k-points) to 32 s (3×3×3 k-mesh, bands at 42 k-points) on 4 vCPUs (Intel Xeon), summing to 72 s.", "Our DFT code, HSE06 single point with band energies (10 atoms, 3×3×3 k-mesh, bands at 2 k-points): 61 s on 16 vCPUs (AMD EPYC).", "Our DFT code, r²SCAN DFPT Γ-point phonons, permittivity and Born charges with their ground state (10 atoms, 75 k-points, further k-points of its own for the field's response): 85 s on 4 vCPUs (AMD EPYC 9R45).", "pydefect, finite-size charge corrections, 18 runs: 2 to 3 s each on 4 vCPUs, summing to 39 s.", "Its runs, timed or not, include those on the perfect crystal, and the semilocal search for the defect's structures."]}}